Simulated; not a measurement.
{"formula": "Mg6Rh2Pt", "space_group": "P4_2/mnm", "property": "optical response and colour of a metal", "method": {"name": "r²SCAN", "program": "dft", "known_error": "In our tests on 21 metals, its reflectance near 633 nm missed the measured one by 4 percentage points in the median, but by 19 to 28 in copper, TiN and AuAl₂, and in an earlier test by 38 in VN."}, "notes": ["The spectrum is that of independent particles, without local fields or spin–orbit coupling. The free electrons' damping isn't calculated, but taken as 0.1 eV. The transitions between bands are smeared by 0.1 eV, and their lifetimes, which would smooth peaks and dips, are left out.", "A reflectance is a flat surface's at normal incidence, and the colour is that of its mirror reflection in daylight. They and ε are means over polarisations. The film is free-standing and has that mean ε, and the sunlight is AM1.5G. The sphere is far smaller than the wavelength, and a value for a range is a mean over photon energy.", "The lowest plasmon is taken as the first energy at which ε₁ rises through zero with an ε₂ under 2, or under 5 if that zero is sharp. The strongest peak of energy loss can lie far higher. Over 8 eV ε₁ often grazes zero, so the plasmon can be many eV wide, and another zero could have counted. Its energy hasn't been tested against measurement."], "values": {"unscreened_plasma_energy_of_free_electrons_eV": 4.42, "least_unscreened_plasma_energy_over_polarisations_eV": 4.24, "polarisation_of_plasmon_and_onset": "none, as they are those of the mean ε", "lowest_plasmon_eV": 9.45, "interband_onset_eV": null, "reflectance_percent": {"450 nm": 51, "550 nm": 53, "633 nm": 57, "650 nm": 58}, "permittivity_at_633_nm": {"ε1": -5.7, "ε2": 13}, "interband_ε2": {"0.5 eV": 97, "0.75 eV": 52, "1 eV": 29, "1.25 eV": 20, "1.5 eV": 14, "2 eV": 13, "3 eV": 11, "5 eV": 4.4}, "plasmonic_quality_−ε1/ε2_at_633_nm": 0.42, "colour_CIELAB": {"L*": 78, "a*": 2, "b*": 3, "C*": 3}, "sunlight_absorbed_by_an_opaque_piece_percent": 34, "daylight_through_a_10_nm_film_percent": 33, "width_of_hyperbolic_range_eV": 0.0, "absorption_of_a_small_sphere_in_water_um2_per_um3": {"400 to 700 nm": 21, "700 to 1350 nm": 5.7}, "mean_interband_ε2_from_800_to_2500_nm": 37}, "structure": {"cell": {"a": 8.374, "c": 4.35}, "sites": [["Mg", "4f", 0.3727, 0.3727, 0], ["Mg", "8i", 0.0296, 0.3126, 0], ["Rh", "4g", 0.2994, 0.7006, 0], ["Pt", "2a", 0, 0, 0]], "relaxed_in": "r²SCAN", "starting_structure": "a calculated one from the Alexandria database"}, "ground_state": {"method": "r²SCAN", "program": "dft", "energy_above_hull_meV_per_atom": 62, "magnetic_order": "none"}, "notes_on_the_results": {"notes": ["The free electrons' plasma energy is 4.42 eV (4.5 across c and 4.2 along c). With the transitions between bands, the lowest plasmon lies at 9.45 eV, where the mean ε₁ rises through zero and ε₂, with the free electrons' part, is 1.9.", "The mean ε₂ of the transitions between bands is already over 1 at 0.3 eV, the lowest energy that is looked at, so no onset is given. A clear window, in which it stays under 1 just above the plasmon, is looked for only where the plasmon lies under 5 eV.", "The absorption of a small sphere of it in water has no strong, clear peak between 0.5 and 5 eV, but rises to 120 μm² per μm³ by 5 eV. The sphere's plasmon needs ε₁ near −3.5 and a small ε₂."]}, "run_times": {"this_property": ["r²SCAN single point with independent-particle optics (18 atoms, 192 k-points, 96-point k-mesh for the optics, 237 bands, k·p interpolation between the k-points): 3.5 min on 4 vCPUs (Intel Xeon)."]}}